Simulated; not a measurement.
{"formula": "Na2GeO3", "space_group": "Cmc2_1", "property": "phonon spectrum", "method": {"name": "harmonic phonons by finite displacements in r²SCAN", "program": "The DFT code for the forces and phonopy 4.13 for the interpolation, with our own scripts for the force constants and sums", "known_error": "In our tests of r²SCAN on insulators without moments, the highest optical frequency at Γ, without any longitudinal shift, was typically 1.3% from the measured one (91 crystals) and the entropy at 298 K 1.2% (62), with nine in ten within about 6 and 4%, but one soft polar mode was 30% too low."}, "notes": ["The force constants are from frozen waves at 8 distinct wavevectors, on a superlattice that is at least 12 Å across.", "The LO–TO splitting is from Born charges and ε∞ found by perturbation theory with r²SCAN.", "The optical frequencies at Γ are without the shift of the longitudinal modes.", "The sums over the modes are given whether or not the crystal survives to each temperature, and leave out anharmonicity and thermal expansion.", "An instability between the calculated wavevectors could be missed, as could a weak one to a uniform strain.", "The Debye temperature is that of a Debye spectrum with the same mean frequency, and can lie far from the usual one, which rests on the sound waves.", "The dispersion's lines are in the reciprocal axes of the conventional cell, and run from Γ up to the wave that doubles the primitive cell. A point with * is interpolated, which is least sure for the lowest branches, and can make a real mode imaginary. At ζ = 0 the longitudinal modes have their shift for that direction.", "Wavevectors q are in the reciprocal axes of the conventional cell.", "The remaining notes are on the crystal's structure and ground state.", "The gap in r²SCAN is typically 20 to 30% too narrow, by our tests."], "structure": {"cell": {"a": 10.85, "b": 6.219, "c": 4.888}, "sites": [["Na", "8b", 0.1676, 0.161, 0], ["Ge", "4a", 0, 0.3358, 0.4626], ["O", "4a", 0, 0.3946, 0.0975], ["O", "8b", 0.1367, 0.2039, 0.5235]], "relaxed_in": "r²SCAN", "starting_structure": "a measured one from the Crystallography Open Database"}, "values": {"has_imaginary_modes": false, "highest_frequency_cm-1": 868, "optical_frequencies_at_gamma_cm-1": [136, 150, 176, 176, 177, 183, 188, 199, 200, 212, 221, 230, 240, 246, 246, 256, 258, 277, 292, 311, 330, 344, 359, 381, 396, 462, 551, 705, 734, 799, 799, 801, 803], "highest_longitudinal_frequency_at_gamma_cm-1": 868, "frequencies_at_zone_boundary_cm-1": {"q = (1, 0, 0)": [52, 60, 78, 123, 129, 150, 172, 178, 187, 197, 202, 207, 212, 224, 227, 235, 242, 243, 253, 260, 282, 300, 310, 334, 336, 352, 410, 420, 463, 554, 705, 745, 790, 799, 812, 860], "q = (1/2, 1/2, 0)": [53, 89, 90, 107, 131, 136, 142, 163, 183, 195, 208, 211, 219, 220, 227, 229, 243, 249, 255, 268, 279, 306, 313, 333, 346, 378, 383, 417, 465, 567, 705, 765, 802, 805, 812, 826], "q = (0, 0, 1/2)": [102, 102, 108, 108, 118, 118, 141, 141, 192, 192, 198, 198, 225, 225, 229, 229, 256, 256, 258, 258, 306, 306, 354, 354, 363, 363, 372, 372, 540, 540, 745, 745, 799, 799, 802, 802], "q = (1/2, 1/2, 1/2)": [103, 103, 114, 114, 138, 138, 158, 158, 166, 166, 188, 188, 207, 207, 238, 238, 251, 251, 272, 272, 293, 293, 316, 316, 378, 378, 389, 389, 541, 541, 738, 738, 801, 801, 810, 810], "q = (1, 0, 1/2)": [110, 110, 120, 120, 132, 132, 156, 156, 171, 171, 172, 172, 210, 210, 233, 233, 254, 254, 262, 262, 299, 299, 332, 332, 376, 376, 392, 392, 536, 536, 731, 731, 805, 805, 816, 816]}, "dispersion_cm-1": {"(ζ, 0, 0)": {"ζ = 0": [0, 0, 0, 136, 150, 176, 176, 177, 183, 188, 199, 202, 213, 221, 230, 240, 246, 248, 258, 265, 292, 301, 311, 330, 344, 359, 381, 428, 462, 551, 705, 734, 799, 801, 803, 868], "ζ = 1/2*": [29, 50, 85, 112, 148, 163, 164, 168, 184, 187, 195, 214, 223, 224, 233, 237, 242, 245, 252, 260, 291, 299, 310, 333, 340, 357, 394, 427, 463, 553, 705, 739, 797, 799, 807, 864], "ζ = 1": [52, 60, 78, 123, 129, 150, 172, 178, 187, 197, 202, 207, 212, 224, 227, 235, 242, 243, 253, 260, 282, 300, 310, 334, 336, 352, 410, 420, 463, 554, 705, 745, 790, 799, 812, 860]}, "(0, ζ, 0)": {"ζ = 0": [0, 0, 0, 136, 150, 176, 176, 177, 183, 188, 199, 200, 213, 230, 231, 240, 246, 254, 256, 258, 277, 292, 311, 330, 359, 381, 395, 396, 462, 570, 705, 795, 799, 801, 803, 810], "ζ = 1/2*": [51, 72, 91, 107, 132, 140, 147, 162, 182, 204, 212, 212, 220, 221, 228, 231, 232, 247, 256, 262, 277, 306, 315, 332, 346, 372, 393, 414, 465, 568, 705, 779, 793, 804, 807, 828], "ζ = 1": [52, 60, 78, 123, 129, 150, 172, 178, 187, 197, 202, 207, 212, 224, 227, 235, 242, 243, 253, 260, 282, 300, 310, 334, 336, 352, 410, 420, 463, 554, 705, 745, 790, 799, 812, 860]}, "(0, 0, ζ)": {"ζ = 0": [0, 0, 0, 136, 151, 176, 177, 183, 188, 193, 199, 200, 213, 221, 231, 240, 246, 246, 256, 260, 277, 311, 330, 344, 359, 365, 382, 396, 513, 551, 734, 765, 799, 799, 801, 807], "ζ = 1/4*": [57, 64, 90, 125, 143, 145, 149, 172, 172, 189, 196, 208, 213, 231, 240, 241, 245, 251, 253, 256, 295, 309, 347, 349, 355, 360, 376, 390, 525, 549, 737, 758, 799, 799, 800, 807], "ζ = 1/2": [102, 102, 108, 108, 118, 118, 141, 141, 192, 192, 198, 198, 225, 225, 229, 229, 256, 256, 258, 258, 306, 306, 354, 354, 363, 363, 372, 372, 540, 540, 745, 745, 799, 799, 802, 802]}}, "density_of_states": {"bin_width_cm-1": 50, "percent_of_modes": [1, 6, 10, 14, 17, 11, 9, 8, 2, 1, 2, 2, 0, 0, 4, 4, 9, 0]}, "mean_frequency_cm-1": 338, "mean_frequency_by_element_cm-1": {"Na": 206, "Ge": 293, "O": 441}, "debye_temperature_of_the_mean_frequency_K": 648, "widest_gap_cm-1": 135, "branch_groups": [{"branches": 28, "range_cm-1": [0, 428], "kinetic_energy_percent": {"Na": 43, "O": 40, "Ge": 17}}, {"branches": 2, "range_cm-1": [462, 570], "kinetic_energy_percent": {"O": 78, "Ge": 22}}, {"branches": 6, "range_cm-1": [705, 868], "kinetic_energy_percent": {"O": 87, "Ge": 13}}], "zero_point_energy_meV_per_atom": 62.8, "vibrational_free_energy_meV_per_atom": {"50 K": 63, "100 K": 61, "200 K": 51, "298 K": 33, "600 K": -60, "1000 K": -238}, "vibrational_entropy_J_per_K_mol_atoms": {"50 K": 1.3, "100 K": 5.3, "200 K": 14.2, "298 K": 21.3, "600 K": 36.5, "1000 K": 48.6}, "isochoric_heat_capacity_J_per_K_mol_atoms": {"50 K": 3.0, "100 K": 9.2, "200 K": 16.3, "298 K": 19.6, "600 K": 23.2, "1000 K": 24.3}, "isochoric_specific_heat_at_298_K_J_per_g_K": 0.705, "mean_on_site_force_constant_N_per_m": {"Na": 63, "Ge": 590, "O": 240}, "rms_displacement_along_one_axis_at_298_K_Å": {"Na": 0.112, "Ge": 0.079, "O": 0.103}, "rms_displacement_along_one_axis_at_0_K_Å": {"Na": 0.064, "Ge": 0.037, "O": 0.061}, "rms_displacement_by_axis_at_298_K_Å": {"Na": {"a": 0.109, "b": 0.113, "c": 0.114}, "Ge": {"a": 0.082, "b": 0.079, "c": 0.075}, "O": {"a": 0.104, "b": 0.103, "c": 0.101}}}, "ground_state": {"method": "r²SCAN", "program": "dft", "energy_above_hull_meV_per_atom": 0, "magnetic_order": "none"}, "notes_on_the_results": {"notes": ["The zone's boundary is listed only where a wave doubles the cell. The softest mode there has 42% of its kinetic energy on Na, 41% on O and 17% on Ge. O moves furthest."]}, "run_times": {"this_property": ["r²SCAN single point, 89 runs: from 11 s (12 atoms, 64 k-points) to 39 s (24 atoms, 32 k-points) on 4 vCPUs (AMD EPYC), summing to 39 min.", "r²SCAN single point, 38 runs (48 atoms, 16 k-points): 15 to 22 s each on 16 vCPUs (AMD EPYC), summing to 11 min.", "r²SCAN DFPT permittivity and Born charges with their ground state (12 atoms, 75 k-points, further k-points of its own for the field's response): 23 s on 4 vCPUs (Intel Xeon 6975P-C).", "phonopy, phonon spectrum and thermal properties from given force constants (12 atoms): 8 s on 4 vCPUs (Intel Xeon).", "phonopy, phonon density of states from given force constants (12 atoms): 4 s on 4 vCPUs (Intel Xeon).", "phonopy, phonon dispersion from given force constants (12 atoms): 1 s on 4 vCPUs (Intel Xeon).", "Together these used 5.6 vCPU-hours."]}}